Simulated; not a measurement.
{"formula": "K2Mg(SeO3)2", "space_group": "R-3m", "property": "spin–orbit splittings at the band edges", "method": {"name": "r²SCAN with spin–orbit coupling", "program": "dft", "known_error": "In our tests on 11 semiconductors with no atom heavier than tellurium, r²SCAN's split-off energies were typically 5% under the measured ones (in Carrier and Wei, arXiv:cond-mat/0403409), while its gaps are usually too narrow, and its spin splittings have had only one test against measurement (Sakano et al., arXiv:1205.3005)."}, "notes": ["The bands, and so the gap, were made self-consistent with spin–orbit coupling, with no atom moved.", "The crystal has an inversion, which with time reversal keeps every level twofold, so no band's spins are split.", "Coordinates of k are in the reciprocal axes of the conventional cell.", "The remaining notes are on the crystal's structure and ground state.", "The gap in r²SCAN is typically 20 to 30% too narrow, by our tests."], "values": {"r²SCAN_gap_without_the_coupling_eV": 5.12, "r²SCAN_gap_with_the_coupling_eV": 5.12, "valence_top_at": "near k = (0.17, 0.42, 1)", "conduction_bottom_at": "near k = (0.33, 0.31, 0.52)", "valence_spin_splitting_meV": 0, "valence_spin_splitting_coefficient_α_eV_Å": 0, "conduction_spin_splitting_meV": 0, "conduction_spin_splitting_coefficient_α_eV_Å": 0}, "structure": {"cell": {"a": 5.533, "c": 18.479}, "sites": [["K", "6c", 0, 0, 0.194], ["Mg", "3a", 0, 0, 0], ["Se", "6c", 0, 0, 0.3682], ["O", "18h", 0.1612, 0.8388, 0.5936]], "relaxed_in": "r²SCAN", "starting_structure": "a calculated one, made by putting other elements into a structure from the Materials Project or the Crystallography Open Database and relaxing it with the learned potential PET-OMat"}, "ground_state": {"method": "r²SCAN", "program": "dft", "energy_above_hull_meV_per_atom": 0, "magnetic_order": "none"}, "notes_on_the_results": {"notes": ["Without the coupling, neither edge is a threefold level that lies clear of the other bands, so no split-off energy is given."]}, "run_times": {"this_property": ["r²SCAN+SOC single point with band energies (11 atoms, 4×4×4 k-mesh, with a search for the band edges over many further k-points): 5 s on 16 vCPUs (AMD EPYC)."]}}